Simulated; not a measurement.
{"formula": "Ho2Cu2In", "space_group": "P4/mbm", "property": "surface energy and work function", "of": {"face": "(1 1 0)", "terminations": ["half a plane of Ho, with 2 In at 0.82 Å beneath it as cut", "half a plane of Ho, with Cu at 0.55 Å beneath it as cut"]}, "method": {"name": "r²SCAN on a slab", "program": "our DFT code", "known_error": "In our r²SCAN tests, work functions were 0.2 eV too low on average and up to 0.7 (37 faces of 16 crystals), and five elements' mean surface energies within 21% of measurement; compounds' are untested."}, "notes": ["The surface stress is rough: in our test on one face of a metal, it went from 0.8 to 1.9 N/m with the mesh and the thickness.", "The cut leaves half of one plane on each side, and a face that ends in a whole plane can have very different values.", "The slab's two sides differ, so its energy and stress are their means, and any pair of numbers is in the order of the terminations.", "The slab is bare and stoichiometric. A learned potential (PET-OMat) chose its cut and starting positions, from which r²SCAN relaxed it, with its middle held. A reconstruction may have been missed, and no other thickness was tried.", "The remaining notes are on the crystal's structure and ground state.", "Ho is calculated as trivalent, with its 4f electrons held in the core, so their moment and levels are left out. Its PAW file is pslibrary's, regenerated with an added f projector that was set by agreement with VASP."], "structure": {"cell": {"a": 7.451, "c": 3.692}, "sites": [["Ho", "4g", 0.1721, 0.6721, 0], ["Cu", "4h", 0.3799, 0.8799, 0.5], ["In", "2b", 0, 0, 0.5]], "relaxed_in": "r²SCAN", "starting_structure": "a calculated one from the Open Quantum Materials Database", "slab": {"atoms": 60, "thickness_A": 15.8, "surface_cell": {"a": 3.69, "b": 21.07, "gamma": 90.0}}}, "values": {"mean_surface_energy_J_per_m2": 1.41, "work_function_eV": [3.91, 3.68], "mean_tensile_surface_stress_averaged_over_directions_N_per_m": 0.9, "outer_atoms_move_out_from_slab_middle_A": [{"Ho": -0.19}, {"Ho": -0.23}]}, "ground_state": {"method": "r²SCAN", "program": "our DFT code", "energy_above_hull_meV_per_atom": 0, "magnetic_order_without_4f_moments": "none"}, "notes_on_the_results": {"notes": ["The cut breaks 15.4 Ho–In (3.32 Å), 12.9 Ho–Cu (2.86 to 2.88 Å), 10.3 Cu–In (2.97 Å) and 1.3 Ho–Ho (3.63 Å) bonds per nm², for the two new faces together.", "Another cut of this face gives 1.39 J/m², as the mean of its two sides.", "Another cut of this face gives 1.41 J/m²."]}, "run_times": {"this_property": ["The learned potential PET-OMat, first guess at the structure, which DFT may not use (10 atoms): 8 s on 4 vCPUs (Intel Xeon).", "The learned potential PET-OMat, screening and relaxations of candidate slabs, 3 runs (at most 112 atoms): from 41 s (1 face) to 3.7 min (10 faces) on 16 vCPUs (AMD EPYC), summing to 5.0 min.", "Our DFT code, r²SCAN relaxation in a fixed cell, 5 runs (cell with vacuum): from 37 s (20 atoms, 50 k-points, 5 steps) to 4.0 min (60 atoms, 20 k-points, 5 steps) on 16 vCPUs (AMD EPYC), summing to 8.2 min.", "Our DFT code, r²SCAN single point, 9 runs: from 19 s (10 atoms, 1,080 k-points) to 7.3 min (60 atoms, 45 k-points, cell with vacuum) on 16 vCPUs (AMD EPYC), summing to 14 min.", "Together these used 7.3 vCPU-hours.", "These runs were for 5 cuts of its faces together."]}}